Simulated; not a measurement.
{"material": "amorphous Ba₀.₉Al₀.₁O₁.₀₅ on 3C-SiC", "family": "amorphous insulators on silicon, germanium and other cubic channels", "design": {"channel": "3C-SiC", "host": "Ba", "guest": "Al", "share": 0.1, "nitrogen": 0}, "what": "band alignment of amorphous Ba₀.₉Al₀.₁O₁.₀₅ and 3C-SiC(001), as the mean of 10 stacks", "method": "A stack is periodic, with two abrupt interfaces on 3C-SiC(001), and has no native oxide, interlayer, hydrogen or fixed charge. Both of the channel's faces end in Si. The insulator has just enough extra anions to take the electrons of the faces' cut bonds. The insulator was melted and quenched between the faces by the learned potential PET-MAD, with every mass set to 25 u, under restraints that keep the channel whole, its back bonds free of anions, the anions apart and the film unpolarised. Then r²SCAN relaxed it for up to about eight steps at one k-point, with the channel's inner planes held, and lined up the two sides by the potentials at their atoms. The insulator's edges are medians over 6 cells of the glass alone, which PET-MAD quenched and r²SCAN relaxed. They are from PBE0 with 1/ε∞ of exact exchange, in one snapshot of PET-MAD's zero-point and 300 K vibrations. The channel's edges are HSE06's at r²SCAN's lattice, with the valence edge raised as spin–orbit coupling raises r²SCAN's. The code is our DFT code, but for the channel's lattice and spin–orbit shift and the glass's ε∞, which are VASP's. The optical permittivity is from r²SCAN in VASP.", "check_against_measurements": {"summary": "This method failed its check, against internal photoemission from one group on 12 channels and photoemission from seven groups on silicon. Between channels, a change in the insulator's conduction edge over the channel's valence edge was 0.68 eV off (root mean square), where 0.5 was allowed and predicting no change gives 0.70. A change of insulator was 0.69 eV off for electrons, against 0.64, and 0.87 for holes, against 0.92. Without silica, both were about twice as far off as predicting no change. Against internal photoemission, the conduction edges of insulators other than silica lay 0.5 eV too low on silicon, on average, and 0.5 eV too high on germanium. Barriers for holes were 0.7 eV too high on average, and Al₂O₃'s and HfO₂'s on silicon 0.9 to 2.3 eV too high. Nine of the alloy channels weren't compared, SiGe among them. The channel's gap, which the barrier for electrons subtracts, is unchecked, as are the density, the permittivity and the bonds.", "properties": {}}, "caveats": ["The potential feels no long-range field, and it sets where the ions near the interface end up, and so the interface's dipole. Melting eight pairs again in r²SCAN moved their mean barriers by up to 0.7 eV, and the standard errors leave that out.", "A stack has a gap if r²SCAN gives it over 0.3 eV at its one k-point. The others are averaged in, and the mean is unsound if they are the majority.", "By our own rule, a cell is partly crystallised if its cations' strongest Bragg peak is over half a perfect crystal's. Glassy ones have 0.15 to 0.4 of it, and some lie between.", "The hybrid's gaps of these glasses can miss those of real films by about 2 eV either way. Silica's is 9.9 eV against a measured 8.9 (Afanas'ev and Stesmans, 2000)."], "percent_of_stacks_with_a_gap": 100.0, "channel_gap_ev": 2.221, "values": {"electron_barrier_ev": 1.633, "hole_barrier_ev": 0.257, "insulator_gap_ev": 4.111}, "standard_errors_of_sampling": {"electron_barrier_ev": 0.181, "hole_barrier_ev": 0.11, "insulator_gap_ev": 0.135}, "standard_deviation_between_stacks_ev": 0.322, "with_the_glass_edges_from": {"r2scan": {"electron_barrier_ev": 1.24, "hole_barrier_ev": -0.807}, "hse06": {"electron_barrier_ev": 1.432, "hole_barrier_ev": -0.121}, "dielectric_dependent_pbe0_at_rest": {"electron_barrier_ev": 1.845, "hole_barrier_ev": 0.42}}, "partly_crystallised_but_counted_with_the_rest": {"stacks": "0 of 10", "cells_of_the_glass": "0 of 6"}, "definitions": "The barrier for holes is the channel's valence edge less the insulator's, and that for electrons is the insulator's conduction edge less the channel's. By our own rule, the glass's valence edge passes over one filled level for every 20 anions, which in oxides usually puts it 0.2 to 0.7 eV under the highest, and with nitrogen can put it further. Its conduction edge passes over up to as many empty levels that are spread over fewer than ten atoms.", "run_times": ["r²SCAN and HSE06 on the channel's crystal in our DFT code (8 atoms): 9 s on 16 vCPUs (AMD EPYC).", "melt, quench and vibrations of the glass with PET-MAD, 6 runs (90 atoms): 2,175 to 2,946 s each on 4 vCPUs (AMD EPYC).", "r²SCAN relaxation of the glass in our DFT code, 6 runs (90 atoms): 245 to 1,020 s each on 16 vCPUs (AMD EPYC, Intel Xeon).", "levels of the glass in our DFT code, once with HSE06 and twice with dielectric-dependent PBE0, 6 runs (90 atoms): 290 to 783 s each on 16 vCPUs (AMD EPYC, Intel Xeon).", "melt and quench of the insulator on the channel with PET-MAD, 10 runs (224 atoms): 1,089 to 1,549 s each on 16 vCPUs (AMD EPYC).", "r²SCAN relaxation of the stack in our DFT code, 10 runs (224 atoms): 145 to 500 s each on 16 vCPUs (AMD EPYC, Intel Xeon)."]}